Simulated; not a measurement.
{"material": "Pnma NiSi(001) on Pnma HfSi(210)", "family": "joints between two conductors", "design": {"substrate": "HfSi", "film": "NiSi", "fit": 1}, "method": "One abrupt interface between two stoichiometric slabs in vacuum, at 0 K, with the film strained to the substrate. Indices are on the axes of each space group's standard setting. Each crystal was relaxed beforehand in r²SCAN+rVV10 in VASP. The learned potential PET-MAD ranked its faces and endings, and with D3 chose the arrangement, and but for magnetic metals and some other magnets set the film's thinning and inner displacements and each slab's far face, which DFT holds as they are. r²SCAN+rVV10 in our DFT code (PAW, 480 eV, dipole correction) relaxed up to 6 Å on each side of the interface, and the same atoms of each slab alone, for up to three pairs of endings. The values are those of the pair with the highest work of separation less the cost of its two cuts, which is the potential's less what the bare slabs gain in DFT.", "check_against_measurements": {"summary": "The works were compared with published values for 30 pairs. The 6 pairs of solid elements, whose values rest on estimated surface energies, were 0.27 J/m² off (root mean square), but the 24 of a metal on a carbide, nitride or boride, mostly measured as liquid drops and then raised by 28% (the median by which the solid metals' calculated surface energies exceed their liquids' measured surface tensions), were 1.3 J/m² too high on average, and their differences hardly beat predicting none (1.15 against 1.26 J/m²). The work functions of 41 faces, nearly all of elements, were 0.31 eV off, and 0.11 eV too low on average. Works between other compounds, and the distance, are unchecked. About a fifth of the library was added after this comparison: most of its magnets, ordered alloys and semimetals, every crystal of over 24 atoms, and those with Pr, Nd or a noble gas.", "properties": {"work of separation": {"bar": "missed, with an error in a change of 1.18 J/m², against a bar of 0.45 and 1.44 for predicting no change", "least_change_taken_as_resolved": "1.45 J/m²"}, "contact potential": {"bar": "missed, with an error in a change of 0.41 eV, against a bar of 0.30 and 0.82 for predicting no change", "least_change_taken_as_resolved": "0.45 eV"}}}, "warnings": ["Nothing tests how far the two crystals would react in time, or whether this interface could be grown. Other faces, endings or oxygen contents can give very different values."], "substrate": {"formula": "HfSi", "space_group": "Pnma", "lattice_lengths_A": [6.853, 3.761, 5.218], "face": "(210)", "cells_in_the_ending": 1, "outer_planes_before_relaxing": "Hf₂Si₂, Hf₂Si₂ at 0.8 Å, Hf₂Si₂ at 2.6 Å", "on_the_relaxed_bare_face": "each element's outermost atom lies at a depth of 0.0 Å for Si and 0.4 Å for Hf", "bare_work_function_eV": 4.21}, "film": {"formula": "NiSi", "space_group": "Pnma", "lattice_lengths_A": [5.109, 3.329, 5.567], "face": "(001)", "cells_in_the_ending": 1, "outer_planes_before_relaxing": "Si, Ni at 0.6 Å, Ni at 1.3 Å, Si at 1.9 Å", "on_the_relaxed_bare_face": "each element's outermost atom lies at a depth of 0.0 Å for Si and 0.6 Å for Ni", "note": "The lattice lengths are the unstrained crystal's, and the bare levels the strained film's.", "bare_work_function_eV": 4.5}, "fit": "3 cells of NiSi(001) on 1 of HfSi(210), with [100] along [001], in 53.1 Å² and 100 atoms; the film is strained by +2.1% and +1.9% in the plane and −2.5% along its normal", "values": {"work_of_separation_J_per_m2": 3.27, "shortest_distance_across_A": 2.27, "contact_potential_eV": 0.29}, "standard_errors": {}, "definitions": {"work_of_separation_J_per_m2": "The energy to part the interface into two relaxed slabs, with the film still strained.", "shortest_distance_across_A": "The shortest distance between an atom of the substrate and one of the film.", "contact_potential_eV": "The film's work function less the substrate's, on the bare faces that join."}, "search": ["the learned potential PET-MAD, with D3's dispersion, relaxed 32 placings, and has a work of separation of 3.63 J/m² for this one", "HfSi ends, before relaxing and in one cell of its face, in Hf₂Si₂, Hf₂Si₂ at 0.8 Å, Hf₂Si₂ at 2.6 Å", "NiSi ends, before relaxing and in one cell of its face, in Si, Ni at 0.6 Å, Ni at 1.3 Å, Si at 1.9 Å"], "other_endings": [], "bonding": "shortest distance across 2.27 Å (Ni–Si, the film's atom first); contacts within 1.17 times their covalent radii and 0.7 Å of both atoms' shortest: Ni–Si 9.4 per nm² at 2.27–2.75 Å, Si–Si 3.8 per nm² at 2.33–2.36 Å, Si–Hf 13.2 per nm² at 2.70–3.07 Å, Ni–Hf 16.9 per nm² at 2.79–3.23 Å", "structure": {"cell_A": [[5.218, 0.0, 0.0], [0.0, 10.176, 0.0], [0.0, 0.0, 38.4]], "symbols": "Si Si Hf Hf Hf Hf Si Si Si Si Hf Hf Hf Hf Si Si Si Si Hf Hf Hf Hf Si Si Si Si Hf Hf Hf Hf Si Si Si Si Hf Hf Hf Hf Si Si Si Ni Ni Si Si Ni Ni Si Si Ni Ni Si Si Ni Ni Si Si Ni Ni Si Si Ni Ni Si Si Ni Ni Si Si Ni Ni Si Si Ni Ni Si Si Ni Ni Si Si Ni Ni Si Si Ni Ni Si Si Ni Ni Si Si Ni Ni Si Si Ni Ni Si", "substrate_atoms": 40, "positions_from_the_learned_potential_A": [[1.86, 7.06, 6.97], [0.75, 1.98, 6.97], [0.63, 9.51, 7.38], [1.98, 4.42, 7.38], [4.55, 6.49, 7.85], [3.27, 1.4, 7.84], [3.29, 8.87, 7.71], [4.54, 3.78, 7.71], [1.93, 9.81, 9.64], [0.67, 4.72, 9.64], [0.64, 2.03, 9.77], [1.97, 7.12, 9.77], [4.58, 9.17, 10.28], [3.24, 4.08, 10.29], [3.33, 1.4, 10.48], [4.49, 6.49, 10.48], [1.88, 2.33, 12.16], [0.73, 7.42, 12.16], [0.65, 4.73, 12.32], [1.95, 9.82, 12.32], [4.56, 1.72, 12.83], [3.26, 6.81, 12.83], [3.34, 4.12, 12.99], [4.49, 9.21, 12.99], [1.88, 5.06, 14.64], [0.72, 10.14, 14.66], [0.64, 7.45, 14.88], [1.99, 2.35, 14.83], [4.55, 4.43, 15.37], [3.26, 9.51, 15.42], [3.29, 6.82, 15.51], [4.51, 1.72, 15.5], [1.96, 7.77, 17.33], [0.7, 2.74, 17.1], [0.69, 0.03, 17.32], [1.91, 5.12, 17.27], [4.6, 7.06, 17.83], [3.28, 1.99, 17.92], [3.44, 9.53, 18.17], [4.3, 4.41, 18.15], [3.1, 1.95, 31.43], [4.58, 0.26, 31.16], [2.02, 0.26, 30.5], [0.44, 1.95, 30.09], [3.77, 0.25, 29.01], [2.16, 1.95, 28.55], [4.8, 1.95, 27.86], [1.22, 0.26, 27.33], [3.07, 1.95, 26.38], [4.72, 0.25, 25.85], [2.11, 0.25, 25.16], [0.46, 1.95, 24.62], [3.82, 0.26, 23.69], [2.17, 1.94, 23.14], [4.76, 1.94, 22.46], [1.16, 0.28, 21.92], [2.99, 1.95, 20.98], [4.67, 0.48, 20.26], [2.08, 0.19, 19.79], [0.81, 2.0, 19.32], [3.1, 5.34, 31.43], [4.58, 3.65, 31.16], [2.02, 3.65, 30.5], [0.44, 5.34, 30.09], [3.77, 3.65, 29.01], [2.16, 5.34, 28.55], [4.8, 5.34, 27.86], [1.22, 3.65, 27.33], [3.07, 5.34, 26.38], [4.72, 3.64, 25.85], [2.11, 3.65, 25.16], [0.46, 5.34, 24.62], [3.83, 3.63, 23.69], [2.19, 5.33, 23.16], [4.82, 5.31, 22.45], [1.2, 3.62, 21.93], [3.1, 5.35, 21.03], [4.68, 3.45, 20.39], [2.18, 3.76, 19.78], [0.55, 5.33, 19.73], [3.1, 8.74, 31.43], [4.58, 7.04, 31.16], [2.02, 7.04, 30.5], [0.44, 8.74, 30.09], [3.77, 7.04, 29.01], [2.16, 8.74, 28.55], [4.8, 8.73, 27.86], [1.22, 7.04, 27.33], [3.07, 8.73, 26.38], [4.72, 7.04, 25.85], [2.11, 7.04, 25.16], [0.46, 8.73, 24.62], [3.83, 7.05, 23.66], [2.18, 8.76, 23.14], [4.78, 8.79, 22.42], [1.24, 7.04, 21.96], [3.04, 8.7, 20.95], [4.67, 7.05, 20.61], [2.15, 6.94, 19.67], [0.54, 8.71, 19.62]], "relaxed_positions_A": [[1.86, 7.06, 6.97], [0.75, 1.98, 6.97], [0.63, 9.51, 7.38], [1.98, 4.42, 7.38], [4.55, 6.49, 7.85], [3.27, 1.4, 7.84], [3.29, 8.87, 7.71], [4.54, 3.78, 7.71], [1.93, 9.81, 9.64], [0.67, 4.72, 9.64], [0.64, 2.03, 9.77], [1.97, 7.12, 9.77], [4.58, 9.17, 10.28], [3.24, 4.08, 10.29], [3.33, 1.4, 10.48], [4.49, 6.49, 10.48], [1.88, 2.33, 12.16], [0.73, 7.42, 12.16], [0.65, 4.73, 12.32], [1.95, 9.82, 12.32], [4.56, 1.72, 12.83], [3.26, 6.81, 12.83], [3.34, 4.12, 12.99], [4.49, 9.21, 12.99], [1.88, 5.1, 14.65], [0.73, 10.17, 14.67], [0.64, 7.5, 14.87], [1.97, 2.4, 14.85], [4.55, 4.48, 15.37], [3.25, 9.55, 15.41], [3.3, 6.88, 15.51], [4.5, 1.77, 15.52], [1.94, 7.84, 17.34], [0.71, 2.81, 17.15], [0.68, 0.09, 17.34], [1.91, 5.19, 17.27], [4.6, 7.11, 17.83], [3.26, 2.05, 17.94], [3.44, 9.58, 18.19], [4.26, 4.46, 18.19], [3.1, 1.98, 31.49], [4.57, 0.29, 31.22], [2.02, 0.29, 30.56], [0.44, 1.98, 30.15], [3.77, 0.29, 29.07], [2.16, 1.98, 28.61], [4.8, 1.98, 27.92], [1.21, 0.29, 27.39], [3.07, 1.98, 26.44], [4.71, 0.28, 25.91], [2.1, 0.29, 25.22], [0.46, 1.98, 24.68], [3.82, 0.29, 23.74], [2.17, 1.97, 23.18], [4.76, 1.97, 22.5], [1.16, 0.3, 21.95], [3.01, 1.98, 21.0], [4.67, 0.44, 20.31], [2.1, 0.22, 19.83], [0.77, 2.01, 19.36], [3.1, 5.38, 31.49], [4.57, 3.68, 31.22], [2.02, 3.68, 30.56], [0.44, 5.38, 30.15], [3.77, 3.68, 29.07], [2.16, 5.37, 28.61], [4.8, 5.37, 27.92], [1.21, 3.68, 27.39], [3.07, 5.37, 26.44], [4.71, 3.68, 25.91], [2.1, 3.68, 25.22], [0.46, 5.37, 24.68], [3.82, 3.67, 23.73], [2.19, 5.37, 23.21], [4.82, 5.35, 22.5], [1.19, 3.66, 21.96], [3.1, 5.39, 21.06], [4.66, 3.53, 20.43], [2.16, 3.79, 19.82], [0.55, 5.38, 19.72], [3.1, 8.77, 31.49], [4.57, 7.07, 31.22], [2.02, 7.07, 30.56], [0.44, 8.77, 30.15], [3.77, 7.07, 29.07], [2.16, 8.77, 28.61], [4.8, 8.77, 27.92], [1.21, 7.07, 27.39], [3.07, 8.76, 26.44], [4.71, 7.07, 25.91], [2.1, 7.07, 25.22], [0.46, 8.77, 24.68], [3.83, 7.08, 23.72], [2.18, 8.78, 23.18], [4.78, 8.81, 22.48], [1.23, 7.07, 21.99], [3.04, 8.71, 20.99], [4.67, 7.1, 20.63], [2.16, 6.97, 19.68], [0.59, 8.74, 19.62]], "largest_force_eV_per_A": 0.012}, "run_times": ["structure search with the learned potential PET-MAD and D3 (100 atoms): 189 s on 16 vCPUs (AMD EPYC).", "r²SCAN+rVV10 relaxation of a slab in our DFT code, 3 runs (40 to 100 atoms): 79 to 257 s each on 16 vCPUs (AMD EPYC, Intel Xeon).", "r²SCAN+rVV10 single point of a slab in our DFT code, 3 runs (40 to 100 atoms): 39 to 320 s each on 16 vCPUs (AMD EPYC, Intel Xeon)."]}